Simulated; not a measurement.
{"material": "amorphous Tm₀.₈Ta₀.₂O₁.₇ on monolayer MoS₂", "family": "amorphous insulators on monolayer channels", "design": {"channel": "MoS2", "host": "Tm", "guest": "Ta", "share": 0.2, "nitrogen": 0}, "what": "one cell of amorphous Tm₀.₈Ta₀.₂O₁.₇", "formula": "Ta7Tm29O61", "method": "Quenched from the melt with the learned potential PET-MAD, which also gave the vibrations, and relaxed with its cell in r²SCAN (our DFT code). The gap with vibrations is from one snapshot, so its difference from the gap at rest is noisy. A gap is at Γ. It passes over one filled level for every 20 anions, and up to as many empty ones that are spread over fewer than ten atoms. The optical permittivity is from r²SCAN in VASP.", "check_against_measurements": {"summary": "This method failed its check, against 20 barriers for holes by photoemission on MoS₂ and WS₂ of one or more layers. A change of insulator was 1.31 eV off (root mean square), where 0.5 was allowed and predicting no change gives 1.28. The values were 1.0 eV off, and the worst, one each of TiO₂ and ZnO, 2.5 eV. Three changes of channel on silica were 0.95 eV off, against 0.57. Six conduction edges by internal photoemission were from 0.4 eV too low to 1.4 eV too high. These figures are from before hydrogen was tethered to the anions in the melt. The channel's gap, which the barrier for electrons subtracts, is unchecked, as are the density, the permittivity and the bonds.", "properties": {}}, "known_limit": "Where our DFT code holds a lanthanide's 4f shell in the core, it uses pslibrary's PAW files with an added f projector. That projector was set by agreement with VASP, so a repeat in VASP isn't wholly independent.", "caveats": ["The learned potential treated Tm as Lu. DFT has Tm with its 4f shell in the core, so the edges leave out any 4f levels.", "By our own rule, a cell is partly crystallised if its cations' strongest Bragg peak is over half a perfect crystal's. Glassy ones have 0.15 to 0.4 of it, and some lie between.", "The hybrid's gaps of these glasses can miss those of real films by about 2 eV either way. Silica's is 9.9 eV against a measured 8.9 (Afanas'ev and Stesmans, 2000)."], "quench_ps": 14.4, "partly_crystallised": false, "density_g_cm3": 8.923, "optical_permittivity_zz": 3.796, "gap_ev": {"r2scan": 4.351, "hse06": 5.384, "dielectric_dependent_pbe0": 6.261, "dielectric_dependent_pbe0_with_vibrations": 5.917}, "cations": {"Ta": {"anions_around": 5.429, "median_bond_angstrom": 1.944}, "Tm": {"anions_around": 6.655, "median_bond_angstrom": 2.243}}, "largest_force_left_ev_angstrom": 0.02, "structure_from_learned_potential": {"lattice_angstrom": [[10.973, 0.0, 0.0], [0.0, 10.973, 0.0], [0.0, 0.0, 10.973]], "sites_fractional": [["O", 0.933, 0.1294, 0.6066], ["Tm", 0.0171, 0.7076, 0.6335], ["Ta", 0.0321, 0.2422, 0.6902], ["Ta", 0.1248, 0.3857, 0.9987], ["O", 0.134, 0.8471, 0.5362], ["O", 0.9172, 0.7429, 0.8071], ["O", 0.5321, 0.0377, 0.1454], ["Tm", 0.8885, 0.5696, 0.9084], ["O", 0.7649, 0.8893, 0.9213], ["Tm", 0.492, 0.6976, 0.551], ["O", 0.987, 0.6321, 0.4462], ["Tm", 0.8568, 0.316, 0.1727], ["Tm", 0.784, 0.8017, 0.422], ["O", 0.4181, 0.0732, 0.6118], ["O", 0.1451, 0.5255, 0.896], ["O", 0.7393, 0.6513, 0.5853], ["O", 0.3324, 0.9747, 0.8687], ["Tm", 0.3464, 0.0291, 0.0624], ["O", 0.5339, 0.8757, 0.9669], ["O", 0.4157, 0.459, 0.8938], ["O", 0.7473, 0.4728, 0.1632], ["Ta", 0.7959, 0.4905, 0.6058], ["O", 0.8818, 0.7092, 0.0591], ["Tm", 0.3105, 0.935, 0.5177], ["O", 0.6924, 0.8653, 0.2329], ["Tm", 0.5335, 0.382, 0.5544], ["Tm", 0.2792, 0.2211, 0.5269], ["O", 0.3523, 0.6976, 0.8973], ["O", 0.5688, 0.7403, 0.7593], ["Tm", 0.4897, 0.8632, 0.259], ["O", 0.4872, 0.0164, 0.3959], ["O", 0.7223, 0.414, 0.4656], ["O", 0.1175, 0.6824, 0.2177], ["O", 0.3152, 0.8563, 0.1551], ["Tm", 0.352, 0.1556, 0.7871], ["Tm", 0.2325, 0.6592, 0.0473], ["O", 0.3733, 0.7828, 0.4104], ["O", 0.5436, 0.6659, 0.1759], ["O", 0.3413, 0.2083, 0.1827], ["Tm", 0.3359, 0.4056, 0.2949], ["O", 0.0045, 0.2786, 0.8573], ["O", 0.9245, 0.3527, 0.5731], ["O", 0.1051, 0.7944, 0.9944], ["Tm", 0.9944, 0.1171, 0.9911], ["Tm", 0.1862, 0.7005, 0.4077], ["Tm", 0.687, 0.7546, 0.0541], ["Tm", 0.9265, 0.5901, 0.2348], ["O", 0.7037, 0.6012, 0.9316], ["O", 0.6373, 0.0023, 0.7187], ["Tm", 0.8108, 0.0253, 0.2385], ["O", 0.3813, 0.3124, 0.6713], ["O", 0.9347, 0.9518, 0.0912], ["O", 0.2453, 0.4516, 0.108], ["O", 0.6779, 0.4295, 0.7109], ["O", 0.9527, 0.4137, 0.3116], ["Tm", 0.8122, 0.2262, 0.4578], ["Tm", 0.2788, 0.4851, 0.7303], ["Tm", 0.0031, 0.9868, 0.4866], ["O", 0.5175, 0.536, 0.4073], ["O", 0.4298, 0.2883, 0.4192], ["O", 0.1776, 0.6035, 0.6105], ["O", 0.7204, 0.212, 0.2782], ["O", 0.9541, 0.1375, 0.3294], ["Ta", 0.6174, 0.5376, 0.2621], ["Tm", 0.7408, 0.8317, 0.7182], ["Tm", 0.5255, 0.1813, 0.2816], ["O", 0.7499, 0.0233, 0.4443], ["O", 0.9703, 0.4674, 0.0523], ["O", 0.2456, 0.53, 0.3933], ["O", 0.8034, 0.1466, 0.05], ["O", 0.6173, 0.8491, 0.5268], ["O", 0.5137, 0.3962, 0.1934], ["O", 0.1695, 0.136, 0.6867], ["O", 0.75, 0.6383, 0.321], ["O", 0.1923, 0.0609, 0.421], ["O", 0.926, 0.5339, 0.7149], ["Tm", 0.6394, 0.0499, 0.9669], ["Ta", 0.5944, 0.0328, 0.5501], ["Ta", 0.9464, 0.8516, 0.9413], ["Tm", 0.4146, 0.3298, 0.0284], ["O", 0.0487, 0.2649, 0.1097], ["O", 0.1858, 0.3084, 0.3818], ["O", 0.15, 0.3563, 0.6283], ["O", 0.4844, 0.1709, 0.9362], ["O", 0.4518, 0.5408, 0.652], ["O", 0.2407, 0.2708, 0.9278], ["Tm", 0.1393, 0.1702, 0.2614], ["Ta", 0.4264, 0.83, 0.83], ["O", 0.8854, 0.8548, 0.5836], ["Tm", 0.5598, 0.5497, 0.8183], ["O", 0.9486, 0.884, 0.326], ["Tm", 0.0763, 0.4511, 0.4662], ["Tm", 0.0952, 0.8762, 0.1807], ["O", 0.6324, 0.2009, 0.545], ["O", 0.3751, 0.8211, 0.6625], ["O", 0.1546, 0.0472, 0.1048], ["O", 0.9932, 0.9869, 0.851]]}, "structure_after_r2scan": {"lattice_angstrom": [[10.688, 0.082, 0.175], [0.082, 11.5, -0.135], [0.175, -0.135, 10.818]], "sites_fractional": [["O", 0.93, 0.1333, 0.6081], ["Tm", 0.0198, 0.7087, 0.6219], ["Ta", 0.0235, 0.2474, 0.6904], ["Ta", 0.1104, 0.3735, 0.999], ["O", 0.1384, 0.8424, 0.5219], ["O", 0.9208, 0.7404, 0.8023], ["O", 0.5546, 0.0389, 0.1454], ["Tm", 0.8937, 0.5724, 0.9053], ["O", 0.7708, 0.8866, 0.9221], ["Tm", 0.5032, 0.6971, 0.5583], ["O", 0.9854, 0.6335, 0.4338], ["Tm", 0.8491, 0.3142, 0.1737], ["Tm", 0.7902, 0.8028, 0.4124], ["O", 0.4177, 0.0694, 0.615], ["O", 0.1287, 0.5147, 0.8947], ["O", 0.7245, 0.6479, 0.5839], ["O", 0.3255, 0.9794, 0.8725], ["Tm", 0.3607, 0.0356, 0.0661], ["O", 0.5287, 0.8885, 0.9673], ["O", 0.3901, 0.4749, 0.9047], ["O", 0.7417, 0.4698, 0.1718], ["Ta", 0.7873, 0.4953, 0.6098], ["O", 0.8919, 0.706, 0.0559], ["Tm", 0.3158, 0.9319, 0.515], ["O", 0.7032, 0.8654, 0.236], ["Tm", 0.5318, 0.3814, 0.5625], ["Tm", 0.2787, 0.2185, 0.5292], ["O", 0.3614, 0.7032, 0.9061], ["O", 0.5661, 0.7457, 0.7619], ["Tm", 0.4955, 0.8644, 0.2627], ["O", 0.4917, 0.0117, 0.4008], ["O", 0.719, 0.4087, 0.4765], ["O", 0.1348, 0.6841, 0.2048], ["O", 0.3187, 0.8918, 0.1841], ["Tm", 0.3502, 0.1514, 0.7882], ["Tm", 0.2279, 0.6261, 0.029], ["O", 0.3883, 0.777, 0.4127], ["O", 0.5386, 0.6818, 0.1703], ["O", 0.3544, 0.2114, 0.1824], ["Tm", 0.3378, 0.3974, 0.2939], ["O", 0.9924, 0.2754, 0.8617], ["O", 0.9161, 0.3505, 0.5836], ["O", 0.1208, 0.787, 0.9846], ["Tm", 0.0046, 0.1068, 0.9859], ["Tm", 0.1998, 0.6942, 0.3948], ["Tm", 0.6966, 0.7621, 0.0561], ["Tm", 0.9225, 0.5791, 0.2357], ["O", 0.7023, 0.6106, 0.9339], ["O", 0.6442, 0.004, 0.7289], ["Tm", 0.8122, 0.0261, 0.2343], ["O", 0.381, 0.3101, 0.6796], ["O", 0.9441, 0.9473, 0.0847], ["O", 0.2299, 0.4355, 0.1076], ["O", 0.6712, 0.4437, 0.7256], ["O", 0.9466, 0.4104, 0.3142], ["Tm", 0.8113, 0.2261, 0.4638], ["Tm", 0.2702, 0.4791, 0.7275], ["Tm", 0.0028, 0.9858, 0.4882], ["O", 0.5126, 0.5329, 0.4033], ["O", 0.4339, 0.2906, 0.4215], ["O", 0.1797, 0.5979, 0.6018], ["O", 0.718, 0.2118, 0.2831], ["O", 0.9526, 0.1338, 0.3312], ["Ta", 0.6031, 0.5497, 0.2511], ["Tm", 0.7413, 0.8307, 0.7206], ["Tm", 0.527, 0.1659, 0.2918], ["O", 0.753, 0.0257, 0.4463], ["O", 0.9551, 0.4587, 0.0533], ["O", 0.2303, 0.5232, 0.373], ["O", 0.8093, 0.1383, 0.0492], ["O", 0.6221, 0.8544, 0.5352], ["O", 0.4976, 0.4296, 0.1677], ["O", 0.1663, 0.1454, 0.6906], ["O", 0.742, 0.6451, 0.3132], ["O", 0.1948, 0.0643, 0.4283], ["O", 0.9285, 0.5419, 0.702], ["Tm", 0.6497, 0.0493, 0.9559], ["Ta", 0.6011, 0.0329, 0.5585], ["Ta", 0.9616, 0.8471, 0.9353], ["Tm", 0.4093, 0.3306, 0.0192], ["O", 0.0429, 0.2581, 0.1102], ["O", 0.1834, 0.3042, 0.3858], ["O", 0.1467, 0.3558, 0.628], ["O", 0.4864, 0.1692, 0.9347], ["O", 0.4495, 0.5432, 0.6569], ["O", 0.2364, 0.2665, 0.9246], ["Tm", 0.1382, 0.1673, 0.2655], ["Ta", 0.4196, 0.8369, 0.8356], ["O", 0.8866, 0.8524, 0.5805], ["Tm", 0.542, 0.5697, 0.8336], ["O", 0.956, 0.8905, 0.3222], ["Tm", 0.0723, 0.4516, 0.4676], ["Tm", 0.1106, 0.8728, 0.1736], ["O", 0.6287, 0.1972, 0.5566], ["O", 0.3725, 0.8251, 0.666], ["O", 0.1586, 0.0502, 0.1031], ["O", 0.0084, 0.9741, 0.8444]]}, "run_times": ["r²SCAN and HSE06 on the channel in our DFT code, 2 runs (3 to 12 atoms): 8 to 30 s each on 16 vCPUs (AMD EPYC, Intel Xeon).", "melt, quench and vibrations of the glass with PET-MAD, 6 runs (97 atoms): 732 to 1,465 s each on 4 vCPUs (AMD EPYC, Intel Xeon).", "r²SCAN relaxation of the glass in our DFT code, 6 runs (97 atoms): 130 to 481 s each on 16 vCPUs (AMD EPYC, Intel Xeon).", "levels of the glass in our DFT code, once with HSE06 and twice with dielectric-dependent PBE0, 6 runs (97 atoms): 181 to 296 s each on 16 vCPUs (AMD EPYC).", "melt and quench of the film with PET-MAD, 16 runs (120 atoms): 711 to 1,988 s each on 4 vCPUs (AMD EPYC, Intel Xeon).", "relaxation of the sheet on the film with PET-MAD and D3, 16 runs (156 atoms): 234 to 1,237 s each on 4 vCPUs (AMD EPYC, Intel Xeon).", "r²SCAN+rVV10 relaxation of the stack in our DFT code, 16 runs (156 atoms): 74 to 177 s each on 16 vCPUs (AMD EPYC, Intel Xeon)."]}